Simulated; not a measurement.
{"formula": "Cs4Mg3H10", "space_group": "Cmce", "property": "point defect", "of": {"defect": "Cu on Mg's site", "site": ["Mg", "4a", 0, 0, 0]}, "method": {"name": "DD-RSH-CAM supercell at one k-point, with the atoms held where r²SCAN left them after a search in PBEsol, and corrected for its size", "program": "VASP 6.6.1, with our DFT code for the band gap and the permittivities, and pydefect 0.10.1 for the correction", "known_error": "Only four levels of V to Ni in semiconductors were checked, which were 0.5 eV from measured ones on average and up to 1.2."}, "notes": ["Where Cu has a partly filled d or f shell, its levels are less sure, since its structures and spins come from semilocal functionals, and a hybrid too can misplace such a shell.", "The remaining notes are on the crystal's structure and ground state.", "The measured crystal that matches it was made under high pressure, and may be only metastable at normal pressure.", "The gap in r²SCAN is typically 20 to 30% too narrow, by our tests."], "caution": "Some of these results are doubtful; see the notes after them.", "values": {"host_band_gap_eV": 5.65, "stable_charges": [3, 2, 1, 0, -1], "further_charges_may_be_stable": true, "transition_levels": [{"charges": "+3/+2", "above_valence_band_eV": 0.65, "below_conduction_band_eV": 5.0}, {"charges": "+2/+1", "above_valence_band_eV": 2.1, "below_conduction_band_eV": 3.55}, {"charges": "+1/0", "above_valence_band_eV": 2.71, "below_conduction_band_eV": 2.93}, {"charges": "0/-1", "above_valence_band_eV": 3.9, "below_conduction_band_eV": 1.75}]}, "structure": {"cell": {"a": 6.236, "b": 14.729, "c": 13.708}, "sites": [["Cs", "8f", 0, 0.0464, 0.3609], ["Cs", "8f", 0, 0.2459, 0.1056], ["Mg", "4a", 0, 0, 0], ["Mg", "8f", 0, 0.1168, 0.8441], ["H", "8e", 0.25, 0.3918, 0.25], ["H", "8f", 0, 0.0235, 0.1416], ["H", "8f", 0, 0.2553, 0.3535], ["H", "16g", 0.2056, 0.0945, 0.9603]], "relaxed_in": "r²SCAN", "starting_structure": "a measured one, of the deuterated compound, from the Crystallography Open Database"}, "ground_state": {"method": "r²SCAN", "program": "our DFT code", "energy_above_hull_meV_per_atom": 0, "magnetic_order": "none"}, "notes_on_the_results": {"notes": ["Charges from +3 to −3 were calculated, in a supercell of 102 atoms whose images lie 11.9 Å apart. There, at one mean-value k-point, away from Γ, VASP relaxed 25 defect structures with PBEsol, and then, with r²SCAN, the best at each charge that the defect held. A relaxation stops, often at its first step in the second functional, once it is predicted to gain under 4 meV more in the first or 8 meV in the second, and that gain is counted. One that runs out of steps may have up to 50 meV left. The size correction (after Kumagai and Oba) uses a static permittivity of 7.1 to 9.8 by axis. Of two sites it is on the one that is lowest at a charge of −1, by 0.06 eV in PBEsol. Its other charges were started only there, and on another site its levels may differ.", "VASP then ran DD-RSH-CAM on five of the defect's structures and on the perfect cell, with the atoms held. Those are the states that were stable in r²SCAN or might become so, with any other spin that lay lowest in PBEsol but that neither of the two could hold, and the hybrid hasn't tested any other charge. The valence-band top is the perfect cell's highest level, moved by r²SCAN's step from its k-point to the true top, and the gap of 5.6 eV is DD-RSH-CAM's by our DFT code. DD-RSH-CAM's share of exact exchange falls from 100% at short range to 31% at long range, which is the inverse of the crystal's electronic permittivity, and is half way between at 0.4 Å.", "As the Fermi level rises through the gap, the defect's charge goes from +3 to +2, then +1, then 0, then −1. (+3/+2) lies 0.65 eV above the valence-band top and 5.00 eV below the conduction-band bottom. (+2/+1) lies 2.10 eV above the valence-band top and 3.55 eV below the conduction-band bottom. (+1/0) lies 2.71 eV above the valence-band top and 2.93 eV below the conduction-band bottom. (0/−1) lies 3.90 eV above the valence-band top and 1.75 eV below the conduction-band bottom.", "Counting from the valence-band top, the study from r²SCAN's energies, in HSE06's gap of 4.3 eV, has (+3/+2) at 0.54 eV; (+2/+1) at 0.64 eV; (+1/−1) at 2.61 eV. That puts (+3/+2) 3.73 eV, (+2/+1) 3.63 eV and (+1/−1) 1.66 eV below HSE06's conduction-band bottom.", "At a charge of −1, it has 4 H at 1.65 to 1.71 Å, where Mg had 6 H at 1.97 Å (of which 2 H are now 2.86 to 2.93 Å away), and lies 0.6 Å off the site. At a charge of 0, with one unpaired electron and 91% of the atoms' spin on one Cu, it has 5 H at 1.64 to 1.79 Å, where Mg had 6 H at 1.97 Å (of which 1 H is now 2.62 Å away). At a charge of +1, it has 4 H at 1.58 to 1.69 Å, where Mg had 6 H at 1.97 Å (of which 2 H are now 2.41 to 3.13 Å away), and one H atom has moved 3.1 Å off its site, and two H have formed a bond of 0.77 Å. At a charge of +2, with one unpaired electron and 83% of the atoms' spin on one Cu, it has 5 H at 1.62 to 2.10 Å, where Mg had 6 H at 1.97 Å (of which 1 H is now 2.65 Å away), and 2 H atoms have moved 2.8 to 2.9 Å off their sites, and two H have formed a bond of 0.75 Å. At a charge of +3, it has 4 H at 1.50 Å, where Mg had 6 H at 1.97 Å (of which 2 H are now 2.18 to 2.71 Å away), and 2 H atoms have moved 2.8 Å off their sites, and two H have formed a bond of 0.75 Å.", "At a charge of +1, DD-RSH-CAM leaves a force of 0.8 eV/Å, net of any in the perfect cell, on an atom, so that state might gain up to some tenths of an eV by relaxing.", "No charge more positive than +3 was calculated, though it may reach one, so a level may be missing. Each charge's spin was chosen at a k-point that splits degenerate levels, and in PBEsol unless another came close there, so a higher one may be the true one. Only the nearest neighbours are listed, so longer bonds may be left out.", "In the study in r²SCAN, the last hole at a charge of +3 is bound hardly more deeply, if at all, than one that traps itself in the perfect crystal, which gains 0.39 eV with its self-interaction avoided. So it may belong or pass to the host, and that charge may not be stable."]}, "run_times": {"this_property": ["Our DFT code, r²SCAN DFPT permittivity and Born charges with their ground state (34 atoms, 16 k-points, further k-points of its own for the field's response): 20 s on 16 vCPUs (AMD EPYC).", "Our DFT code, RPA@r²SCAN dielectric matrix at one q-point with its ground state (34 atoms, 3 k-points, 2,626 empty bands, 100 eV screening cutoff): 5.8 min on 16 vCPUs (Intel Xeon).", "Our DFT code, DD-RSH-CAM single point (34 atoms, 12 k-points): 1.8 min on 16 vCPUs (AMD EPYC).", "Our DFT code, DD-RSH-CAM's screened stand-in single point with band energies (34 atoms, 12 k-points, bands at 2 k-points): 4.5 min on 16 vCPUs (Intel Xeon).", "Our DFT code, r²SCAN single point (34 atoms, 16 k-points): 19 s on 4 vCPUs (Intel Xeon).", "Our DFT code, HSE06 single point with band energies (34 atoms, 12 k-points, bands at 2 k-points): 2.5 min on 16 vCPUs (AMD EPYC).", "Our DFT code, r²SCAN single point with band energies (34 atoms, 40 k-points, bands at 4 k-points): 7 s on 16 vCPUs (AMD EPYC).", "Our DFT code, r²SCAN DFPT Γ-point phonons, permittivity and Born charges with their ground state (34 atoms, 16 k-points, further k-points of its own for the field's response): 74 s on 16 vCPUs (AMD EPYC).", "pydefect, finite-size charge corrections, 29 runs: 2 to 4 s each on 4 vCPUs (AMD EPYC), summing to 68 s.", "Its runs, timed or not, include those on the perfect crystal, and the semilocal search for the defect's structures."]}}